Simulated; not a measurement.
{"series": "Ions by the loss of H from AlH₃₋ₙBrₙ, in the gas", "what_changes": "the number of H ligands that Br replaces, n", "about": "These values are gathered from the members' own records, and the series may have further members that aren't given here. A pair of members is compared in the methods that have both. The methods disagree on it if two put it in opposite orders, each by more than any stated margin, and it's otherwise too close to tell if one is within that margin. Signs are counted likewise. A percentage is null where the mean size is within the margin. Agreement between methods doesn't show that they're right.", "quantities": [{"quantity": "the threshold at 0 K of dissociative attachment, with the electron on what is lost, in eV", "methods_and_checks": ["A threshold is the least energy that an electron has to bring for the parts at rest, with no barrier or resonance calculated, and a negative one means that the step gives out energy. Single points in PySCF, in a triple-zeta basis with diffuse functions (quadruple zeta for CCSD(T)), on ωB97X-D3(BJ) structures, with a shared spin–orbit shift and, unless the value is vertical, zero-point energy. A member may never have been made. Each ion has the lowest form that any start reached. Other isomers weren't searched for, and may lie lower. Thresholds of attachment aren't checked against measurements."], "members": [{"member": "e⁻ + AlH3 → AlH2 + H⁻", "ωB97M-V": 2.88, "PBE0-D3(BJ)": 2.79, "r²SCAN-D4": 2.73, "B2GP-PLYP-D3(BJ)": 3.0, "CCSD(T)": 2.88}, {"member": "e⁻ + AlH2Br → AlHBr + H⁻", "ωB97M-V": 2.81, "PBE0-D3(BJ)": 2.73, "r²SCAN-D4": 2.67, "B2GP-PLYP-D3(BJ)": 2.93, "CCSD(T)": 2.83}, {"member": "e⁻ + AlHBr2 → AlBr2 + H⁻", "ωB97M-V": 2.77, "PBE0-D3(BJ)": 2.69, "r²SCAN-D4": 2.63, "B2GP-PLYP-D3(BJ)": 2.88, "CCSD(T)": 2.8}], "agreement": {"margin": 0.05, "all methods": {"on_each_member's_sign": {"agree": 3, "disagree": 0}, "on_each_pair's_order": {"agree": 1, "disagree": 0, "too_close_to_tell": 2}}, "PBE0-D3(BJ) against ωB97M-V": {"on_each_member's_sign": {"agree": 3, "disagree": 0}, "on_each_pair's_order": {"agree": 2, "disagree": 0, "too_close_to_tell": 1}, "mean_difference": -0.0833, "mean_absolute_difference_as_percent_of_the_mean_size": 3.0, "mean_absolute_difference_in_changes_between_members_as_percent_of_their_mean_size": 9.1}, "r²SCAN-D4 against ωB97M-V": {"on_each_member's_sign": {"agree": 3, "disagree": 0}, "on_each_pair's_order": {"agree": 2, "disagree": 0, "too_close_to_tell": 1}, "mean_difference": -0.143, "mean_absolute_difference_as_percent_of_the_mean_size": 5.1, "mean_absolute_difference_in_changes_between_members_as_percent_of_their_mean_size": 9.1}, "B2GP-PLYP-D3(BJ) against ωB97M-V": {"on_each_member's_sign": {"agree": 3, "disagree": 0}, "on_each_pair's_order": {"agree": 2, "disagree": 0, "too_close_to_tell": 1}, "mean_difference": 0.117, "mean_absolute_difference_as_percent_of_the_mean_size": 4.1, "mean_absolute_difference_in_changes_between_members_as_percent_of_their_mean_size": 9.1}, "CCSD(T) against ωB97M-V": {"on_each_member's_sign": {"agree": 3, "disagree": 0}, "on_each_pair's_order": {"agree": 1, "disagree": 0, "too_close_to_tell": 2}, "mean_difference": 0.0167, "mean_absolute_difference_as_percent_of_the_mean_size": 0.6, "mean_absolute_difference_in_changes_between_members_as_percent_of_their_mean_size": 27.3}}}, {"quantity": "the threshold at 0 K of dissociative ionisation, in eV", "methods_and_checks": ["A threshold is the least energy that an electron has to bring for the parts at rest, with no barrier or resonance calculated, and a negative one means that the step gives out energy. Single points in PySCF, in a triple-zeta basis with diffuse functions (quadruple zeta for CCSD(T)), on ωB97X-D3(BJ) structures, with a shared spin–orbit shift and, unless the value is vertical, zero-point energy. A member may never have been made. Each ion has the lowest form that any start reached. Other isomers weren't searched for, and may lie lower. The check that follows covers only the members that are marked as within it. On 16 measured thresholds of dissociative ionisation (of halomethanes, three hydrides and three carbonyls), ωB97M-V is off by a mean of 0.25 eV (2.1%), which passes the limit of 3% that was set beforehand, as do its trends."], "members": [{"member": "e⁻ + AlH3 → AlH2⁺ + H + 2 e⁻", "ωB97M-V": 10.61, "PBE0-D3(BJ)": 10.59, "r²SCAN-D4": 10.69, "B2GP-PLYP-D3(BJ)": 10.57, "CCSD(T)": 10.69}, {"member": "e⁻ + AlH2Br → AlHBr⁺ + H + 2 e⁻", "ωB97M-V": 10.79, "PBE0-D3(BJ)": 10.73, "r²SCAN-D4": 10.81, "B2GP-PLYP-D3(BJ)": 10.72, "CCSD(T)": 10.85}, {"member": "e⁻ + AlHBr2 → AlBr2⁺ + H + 2 e⁻", "ωB97M-V": 11.02, "PBE0-D3(BJ)": 10.93, "r²SCAN-D4": 10.99, "B2GP-PLYP-D3(BJ)": 10.92, "CCSD(T)": 11.07}], "agreement": {"margin": 0.05, "all methods": {"on_each_member's_sign": {"agree": 3, "disagree": 0}, "on_each_pair's_order": {"agree": 3, "disagree": 0}}, "PBE0-D3(BJ) against ωB97M-V": {"on_each_member's_sign": {"agree": 3, "disagree": 0}, "on_each_pair's_order": {"agree": 3, "disagree": 0}, "mean_difference": -0.0567, "mean_absolute_difference_as_percent_of_the_mean_size": 0.5, "mean_absolute_difference_in_changes_between_members_as_percent_of_their_mean_size": 17.1}, "r²SCAN-D4 against ωB97M-V": {"on_each_member's_sign": {"agree": 3, "disagree": 0}, "on_each_pair's_order": {"agree": 3, "disagree": 0}, "mean_difference": 0.0233, "mean_absolute_difference_as_percent_of_the_mean_size": 0.4, "mean_absolute_difference_in_changes_between_members_as_percent_of_their_mean_size": 26.8}, "B2GP-PLYP-D3(BJ) against ωB97M-V": {"on_each_member's_sign": {"agree": 3, "disagree": 0}, "on_each_pair's_order": {"agree": 3, "disagree": 0}, "mean_difference": -0.07, "mean_absolute_difference_as_percent_of_the_mean_size": 0.6, "mean_absolute_difference_in_changes_between_members_as_percent_of_their_mean_size": 14.6}, "CCSD(T) against ωB97M-V": {"on_each_member's_sign": {"agree": 3, "disagree": 0}, "on_each_pair's_order": {"agree": 3, "disagree": 0}, "mean_difference": 0.0633, "mean_absolute_difference_as_percent_of_the_mean_size": 0.6, "mean_absolute_difference_in_changes_between_members_as_percent_of_their_mean_size": 7.3}}}, {"quantity": "the threshold at 0 K of dissociative attachment, with the electron on what remains, in eV", "methods_and_checks": ["A threshold is the least energy that an electron has to bring for the parts at rest, with no barrier or resonance calculated, and a negative one means that the step gives out energy. Single points in PySCF, in a triple-zeta basis with diffuse functions (quadruple zeta for CCSD(T)), on ωB97X-D3(BJ) structures, with a shared spin–orbit shift and, unless the value is vertical, zero-point energy. A member may never have been made. Each ion has the lowest form that any start reached. Other isomers weren't searched for, and may lie lower. Thresholds of attachment aren't checked against measurements."], "members": [{"member": "e⁻ + AlH3 → AlH2⁻ + H", "ωB97M-V": 2.53, "PBE0-D3(BJ)": 2.38, "r²SCAN-D4": 2.48, "B2GP-PLYP-D3(BJ)": 2.58, "CCSD(T)": 2.48}, {"member": "e⁻ + AlH2Br → AlHBr⁻ + H", "ωB97M-V": 1.81, "PBE0-D3(BJ)": 1.7, "r²SCAN-D4": 1.84, "B2GP-PLYP-D3(BJ)": 1.84, "CCSD(T)": 1.81}, {"member": "e⁻ + AlHBr2 → AlBr2⁻ + H", "ωB97M-V": 0.95, "PBE0-D3(BJ)": 0.9, "r²SCAN-D4": 1.07, "B2GP-PLYP-D3(BJ)": 0.99, "CCSD(T)": 1.02}], "agreement": {"margin": 0.05, "all methods": {"on_each_member's_sign": {"agree": 3, "disagree": 0}, "on_each_pair's_order": {"agree": 3, "disagree": 0}}, "PBE0-D3(BJ) against ωB97M-V": {"on_each_member's_sign": {"agree": 3, "disagree": 0}, "on_each_pair's_order": {"agree": 3, "disagree": 0}, "mean_difference": -0.103, "mean_absolute_difference_as_percent_of_the_mean_size": 5.9, "mean_absolute_difference_in_changes_between_members_as_percent_of_their_mean_size": 6.3}, "r²SCAN-D4 against ωB97M-V": {"on_each_member's_sign": {"agree": 3, "disagree": 0}, "on_each_pair's_order": {"agree": 3, "disagree": 0}, "mean_difference": 0.0333, "mean_absolute_difference_as_percent_of_the_mean_size": 3.8, "mean_absolute_difference_in_changes_between_members_as_percent_of_their_mean_size": 10.8}, "B2GP-PLYP-D3(BJ) against ωB97M-V": {"on_each_member's_sign": {"agree": 3, "disagree": 0}, "on_each_pair's_order": {"agree": 3, "disagree": 0}, "mean_difference": 0.04, "mean_absolute_difference_as_percent_of_the_mean_size": 2.3, "mean_absolute_difference_in_changes_between_members_as_percent_of_their_mean_size": 1.3}, "CCSD(T) against ωB97M-V": {"on_each_member's_sign": {"agree": 3, "disagree": 0}, "on_each_pair's_order": {"agree": 3, "disagree": 0}, "mean_difference": 0.00667, "mean_absolute_difference_as_percent_of_the_mean_size": 2.3, "mean_absolute_difference_in_changes_between_members_as_percent_of_their_mean_size": 7.6}}}]}